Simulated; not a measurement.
{"formula": "Sr2GeO4", "space_group": "P2_1/m", "property": "relaxed structure and formation energy", "method": {"name": "r²SCAN", "program": "dft", "known_error": "On oxides and halides in our tests, it missed measured formation enthalpies by 0.07 eV per atom and volumes by 1% on average. Its competing phases and elements may have used one too. Put on one zero, their energies agreed within 0.13 meV per atom in nine of ten, but about one magnetic run in fifty ended in another state."}, "notes": ["A learned potential took the relaxation's first steps, and DFT finished it. No distortion of lower symmetry was looked for, except any that an order of spins or orbitals brings, so the crystal may be unstable against one.", "The hull is built from a list of measured and predicted phases of these elements, in the same method. Most of those were relaxed by a learned potential and then loosely by DFT, which in a few left the potential's cell as it was.", "A label such as Sr1 counts that element's sites, in the structure's order.", "The formation energy is relative to fcc Sr (ferromagnetic in r²SCAN, unlike the real metal; the moments lower that metal by about 8 meV per Sr atom), diamond Ge and O₂ molecules.", "The gap in r²SCAN is typically 20 to 30% too narrow, by our tests."], "structure": {"cell": {"a": 5.731, "b": 5.858, "c": 6.951, "beta": 109.32}, "sites": [["Sr", "2e", 0.1838, 0.25, 0.0312], ["Sr", "2e", 0.2893, 0.25, 0.5703], ["Ge", "2e", 0.7483, 0.25, 0.2015], ["O", "2e", 0.5494, 0.25, 0.3467], ["O", "2e", 0.5825, 0.25, 0.938], ["O", "4f", 0.0442, 0.5176, 0.7417]], "relaxed_in": "r²SCAN", "before_relaxation": {"source": "a calculated one from the Open Quantum Materials Database", "space_group": "P2_1/m", "cell": {"a": 5.742, "b": 5.856, "c": 6.933, "beta": 109.38}, "sites": [["Sr", "2e", 0.1825, 0.25, 0.0325], ["Sr", "2e", 0.2876, 0.25, 0.5693], ["Ge", "2e", 0.7464, 0.25, 0.2006], ["O", "2e", 0.5485, 0.25, 0.3494], ["O", "2e", 0.5794, 0.25, 0.9345], ["O", "4f", 0.0425, 0.5163, 0.7416]]}}, "values": {"formation_energy_eV_per_atom": -2.675, "energy_above_hull_meV_per_atom": 71, "cohesive_energy_eV_per_atom": 5.37, "band_gap_eV": 4.39, "gap_is_direct": true, "least_direct_gap_eV": 4.39, "density_g_per_cm3": 4.7, "volume_Å3_per_atom": 15.73, "magnetic_order": "none", "dimensions_of_bonding": 3, "is_polar": false, "nearest_neighbours_Å": {"Ge–O": 1.75, "Sr–O": 2.47}, "neighbours": {"Sr1": "9 O (6 at 2.47 to 2.72 and 3 at 3.20 to 3.29 Å) and 2 Ge at 3.05 and 3.10 Å", "Sr2": "8 O (6 at 2.48 to 2.73 and 2 at 3.07 Å)", "Ge": "4 O (1 at 1.75 and 3 at 1.76 Å) [GeO₄ tetrahedron, angles 101 to 113°]", "O1": "1 Ge at 1.75 Å and 4 Sr (2 at 2.48 and 2 at 3.07 Å)", "O2": "1 Ge at 1.76 Å and 5 Sr (2 at 2.55 to 2.57 and 3 at 3.20 to 3.29 Å)", "O3": "1 Ge at 1.76 Å and 4 Sr at 2.47 to 2.73 Å"}, "shortest_distances_of_other_pairs_Å": {"Sr–Sr": 3.45}, "lowest_mixture_of_other_formulas": [{"formula": "Sr3GeO5", "space_group": "P4/ncc", "share_of_atoms": 0.643, "formation_energy_eV_per_atom": -2.791, "structure_is_from": "the Materials Project"}, {"formula": "SrGeO3", "space_group": "P-1", "share_of_atoms": 0.357, "formation_energy_eV_per_atom": -2.521, "structure_is_from": "the Materials Project"}], "energy_above_that_mixture_meV_per_atom": 20}, "notes_on_the_results": {"notes": ["Through its 9 O, Sr1 shares faces with 4 Sr and 1 Ge, edges with 4 Sr and 3 Ge, and corners with 9 Sr. Through its 8 O, Sr2 shares faces with 2 Sr, edges with 6 Sr and 3 Ge, and corners with 7 Sr and 2 Ge. Through its 4 O, Ge shares a face with 1 Sr, edges with 6 Sr, and corners with 2 Sr.", "The crystal lies 71 meV per atom above another structure of this formula, one from the Materials Project in space group Pna2_1. That structure has a formation energy of −2.746 eV per atom and 14.9 Å³ per atom, and is listed with 56 atoms in its primitive cell. On its own mesh of k-points, that structure's gap is 4.5 eV in r²SCAN. The Materials Project or the COD lists a sample in that space group.", "No moments survive from a start with parallel spins.", "The band gap is direct, at Γ."]}, "run_times": {"relaxation_and_ground_state": ["The learned potential PET-MAD, first guess at the structure, which DFT may not use (14 atoms): 12 s on 4 vCPUs (AMD EPYC).", "r²SCAN single point (14 atoms, 48 k-points, spin-polarised): 17 s on 4 vCPUs (AMD EPYC).", "r²SCAN single point (14 atoms, 200 k-points): 8 s on 16 vCPUs (Intel Xeon).", "r²SCAN relaxation (14 atoms, 48 k-points, 5 steps): 9 s on 16 vCPUs (AMD EPYC).", "r²SCAN single point with band energies (14 atoms, 48 k-points, bands at 113 k-points): 9 s on 16 vCPUs (AMD EPYC).", "r²SCAN single point with band energies (14 atoms, 48 k-points, bands at 21 k-points): 12 s on 4 vCPUs (AMD EPYC).", "Together these used 9.7 vCPU-minutes."]}}